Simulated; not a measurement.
{"step": "Al(iPr-amd)(C2H5)2* → Al(iPr-amd)(C2H5)* + C2H5*", "abbreviations": {"iPr-amd": "N,N'-diisopropylacetamidinate, C8H17N2"}, "face": "θ-CuAl₂(001)", "about": "Part of a network of reactions for the thermal atomic layer deposition of CuAl2 on itself. The slab was cut from the crystal at rev-vdW-DF2's lattice (a = 6.044, c = 4.870 Å), and is 7.1 Å thick, with its lowest 55% of atoms held and Al outermost. In rev-vdW-DF2 it had the lowest surface energy of 29 endings of 9 low-index faces that aren't polar, each in its smallest cell, at chemical potentials midway between those of the film's equilibria with its two neighbouring solids. In rev-vdW-DF2's tests of this slab with Cl, CO and an adatom, a finer k-mesh than the energies' moved an energy of adsorption by up to 0.07 eV (5.8%), a wider cell (where the site was the same) by 0.02 eV (1.8%), and more held layers by 0.10 eV (8.0%), where the percentages are of those energies' mean size. The film is taken to be this form of the crystal, though it may grow in another, or be amorphous.", "method": "Plane-wave PAW DFT in our DFT code. rev-vdW-DF2 made the structures and vibrations, from starts that learned potentials proposed, and r²SCAN+rVV10, optB88-vdW and RPBE are single points on those structures. optB88-vdW is close kin to rev-vdW-DF2, so their agreement shows little, and RPBE has no dispersion, so it binds large fragments too weakly. A star marks what is adsorbed. Each fragment is alone in its cell on a clean face, where a film that grows is crowded and rough. Energies are electronic, with no zero-point energy unless they say so. The slab is Al80Cu30, with its lowest 60 atoms held, in a cell of 1.83 nm² by 27.5 Å, with a dipole correction. Its k-mesh is 2×2 shifted for structures and 3×3 for energies, which are extrapolated from a Gaussian smearing of 0.2 eV. Each energy had a search for lower electronic states. rev-vdW-DF2's also tested for a magnet, and the other methods have spin only where it found one. Wavenumbers are with the slab held still, so by the reduced mass the stretch of a bond to one of its atoms is too low, by up to about half where that atom is much the lighter. Reactants and products are each at their lowest found, and apart, from runs that aren't among those timed here. Free molecules and solids were relaxed in rev-vdW-DF2 too, in cells and meshes of their own, and each method has one cutoff for them and the slab. Atoms count as bonded within 1.22 times the sum of their covalent radii plus 0.1 Å, and hollows of different stacking aren't told apart.", "search": "The learned potential PET-MAD began 18 scans and 40 guesses with the bonds half made, and refined the lowest, which it also tried at 24 other places. Another learned potential climbed from 32 copies of the lowest tops. DFT tried 4 of the lowest paths, and a lower one may exist. Moves between sites and conformers are taken to be faster than the step. One calculator jumped between all these structures, which is the likely cause of any warning on its trajectory's energy.", "known_errors": ["Against 15 barriers of small molecules on Ru, Rh, Ir and NiAl, derived from measurements (three are those of functionals that match molecular beams, one of them RPBE), the mean absolute error was 0.41 eV (46% of the mean size) in rev-vdW-DF2, 0.50 (55%) in r²SCAN+rVV10, 0.35 (39%) in optB88-vdW and 0.16 (18%) in RPBE. On average rev-vdW-DF2 put the 7 from the gas 0.56 eV (77%) too low, the 5 splittings on the surface 0.29 eV (31%) too low and the 3 recombinations 0.28 eV (22%) too high. In rev-vdW-DF2, 29 differences between them of over 0.2 eV (0.87 on average) were 58% off, and 86% had the right sign. So rev-vdW-DF2 missed our pass mark (0.2 eV and 25%, with differences under 50% off and 85% right in sign). RPBE met it. Trends between faces are barely tested. No measured case had a halogen, a precursor or a large ligand, or was on Mo or a silicide.", "In all 26 whole reactions that were checked against tabulated enthalpies (of metal halides, carbonyls and RuO₄), all four methods put the way from the gaseous precursor to the film too far uphill, by a mean 1.6 to 1.9 eV a molecule (47% to 57% of the mean size). Their spread doesn't show this error, and how it's shared among the steps is unknown.", "A random 162 steps were searched again on PET-MAD alone, about three times as hard and from another seed. In rev-vdW-DF2 its top was over 0.1 eV lower (about 14% of a typical barrier) in 24, and that much higher in 11. Only 10 of the lower ones were converged saddles that lead to the products, and those were at most 0.5 eV lower.", "As a test of the program alone, VASP made r²SCAN+rVV10 single points on the same structures for 1099 steps of smaller fragments without spin. Its barriers differed from our DFT code's by a mean 0.004 eV (0.6% of their mean size), and by at most 0.03."], "outcome": "The top is a saddle that was converged on DFT's forces, with a negative curvature along its mode. DFT relaxations from its two sides gave the structures before and after it. Those could stop at 0.05 eV/Å, so either may be a shelf and no true minimum.", "top_above_the_reactants_eV": {"rev-vdW-DF2": 0.71, "r²SCAN+rVV10": 0.73, "optB88-vdW": 0.76, "RPBE": 0.78, "range": "0.07 eV, 9% of their mean size (0.05 eV without RPBE)"}, "top_above_the_free_molecule_eV": {"rev-vdW-DF2": -0.29, "r²SCAN+rVV10": -0.41, "optB88-vdW": -0.43, "RPBE": 2.17, "range": "2.60 eV, 315% of their mean size (0.14 eV without RPBE)", "signs": "differ, but only by RPBE's"}, "reaction_energy_eV": {"rev-vdW-DF2": -0.6, "r²SCAN+rVV10": -0.39, "optB88-vdW": -0.61, "RPBE": -0.89, "range": "0.50 eV, 80% of their mean size (0.22 eV without RPBE)", "signs": "agree"}, "rates": {"about": "By transition-state theory, at kT/h over the highest in free energy of the top and the two sides, with no tunnelling, diffusion or count of equivalent paths. Where two fragments meet, a constant is per site, and is to be multiplied by both coverages. The adsorbate's atoms vibrate harmonically on a rigid slab, with imaginary modes and those under 50 cm⁻¹ raised to that, which understates the entropy of what is loosely bound.", "°C": [200, 300, 400], "forward": {"rev-vdW-DF2_zero_point_change_to_the_top_eV": -0.02, "rev-vdW-DF2_prefactor_over_the_top_at_300_°C_per_s": "2.7e+12", "log10_rate_constant_per_s": {"rev-vdW-DF2": [5.0, 6.3, 7.2], "r²SCAN+rVV10": [4.8, 6.2, 7.1], "optB88-vdW": [4.5, 5.9, 6.9], "RPBE": [4.2, 5.7, 6.7], "range": [0.8, 0.6, 0.5], "range_without_RPBE": [0.5, 0.4, 0.3]}}, "backward": {"rev-vdW-DF2_zero_point_change_to_the_top_eV": 0.01, "rev-vdW-DF2_prefactor_over_the_top_at_300_°C_per_s": "3.1e+11", "log10_rate_constant_per_s": {"rev-vdW-DF2": [-2.5, -0.1, 1.6], "r²SCAN+rVV10": [-0.5, 1.6, 3.0], "optB88-vdW": [-3.2, -0.6, 1.1], "RPBE": [-6.5, -3.4, -1.2], "range": [6.0, 5.0, 4.2], "range_without_RPBE": [2.7, 2.2, 1.9]}}, "from_the_gas": {"about": "Of an ideal gas that is trapped at every collision, and then either leaves or takes this step, on 15 sites a nm².", "collisions_per_site_and_s_at_10_Pa": [5400.0, 4900.0, 4500.0], "log10_chance_per_collision": {"rev-vdW-DF2": [-6.9, -7.4, -7.7], "r²SCAN+rVV10": [-5.6, -6.3, -6.8], "optB88-vdW": [-5.4, -6.2, -6.7], "RPBE": [-33.1, -29.0, -26.1], "range": [27.7, 22.8, 19.4], "range_without_RPBE": [1.5, 1.2, 1.0]}}}, "in_rev-vdW-DF2": {"apart": {"Al(iPr-amd)(C2H5)2*": "C to 1 Al; N to 1 Al (×2)", "Al(iPr-amd)(C2H5)*": "Al to 2 Al; C to 1 Al; N to 1 Al (×2)", "C2H5*": "C to 1 Al"}, "along_the_path": {"before": {"eV_against_the_top_on_the_structures_mesh": -0.14, "parting_Al1–C2_Å": 2.29, "bonded": "C to 1 Al (×2); N to 1 Al (×2)"}, "top": {"eV_against_the_top_on_the_structures_mesh": 0.0, "parting_Al1–C2_Å": 2.68, "bonded": "Al to 1 Al; C to 1 Al (×2); N to 1 Al (×2)"}, "after": {"eV_against_the_top_on_the_structures_mesh": -0.53, "parting_Al1–C2_Å": 3.24, "bonded": "Al to 2 Al and 1 Cu; C to 1 Al (×2); N to 1 Al (×2)"}}, "at_the_top": {"bonds_to_the_slab_Å": {"Al1–Al(s)": [3.1], "C2–Al(s)": [2.03], "C20–Al(s)": [2.16], "N21–Al(s)": [2.02], "N32–Al(s)": [2.02]}, "own_bonds_Å": {"C2–C5": 1.53, "Al1–C9": 1.99, "C9–C12": 1.54, "Al1–C20": 2.49, "C16–C20": 1.52, "Al1–N21": 1.95, "C20–N21": 1.54, "N21–C22": 1.52, "C22–C24": 1.53, "C22–C28": 1.53, "Al1–N32": 1.91, "C20–N32": 1.56, "N32–C33": 1.51, "C33–C35": 1.55, "C33–C39": 1.53}, "bader_charge_e": -1.87, "bader_charges_e": {"Al1": 2.2, "C2": -0.63, "C5": 0.03, "C9": -0.66, "C12": 0.04, "C16": 0.01, "C20": -0.12, "N21": -1.48, "C22": 0.3, "C24": 0.01, "C28": 0.01, "N32": -1.5, "C33": 0.31, "C35": 0.02, "C39": 0.01}, "work_function_eV": {"clean": 4.06, "with_it": 3.22}, "largest_move_of_a_slab_atom_Å": 0.59, "wavenumbers_cm-1": "66i 50 62 68 72 87 101 120 125 126 142 149 159 164 181 184 199 201 215 224 233 242 243 258 274 279 300 325 342 351 408 425 431 446 459 475 513 564 589 606 619 671 676 715 731 821 829 841 871 900 903 915 922 925 941 943 953 986 988 1028 1044 1057 1083 1086 1089 1105 1123 1141 1146 1187 1206 1227 1292 1293 1309 1335 1344 1346 1346 1359 1365 1369 1370 1384 1394 1409 1415 1416 1418 1427 1431 1434 1436 1438 1444 1454 1458 1463 1471 2717 2845 2864 2880 2903 2912 2918 2920 2921 2939 2941 2952 2956 2960 2972 2974 2981 2989 2996 3003 3007 3011 3014 3016 3022 3049 3060", "structure_Å": "Al1 0.00 0.00 2.82; C2 -2.41 1.04 2.28; H3 -1.44 1.59 2.33; H4 -2.32 0.04 2.75; C5 -3.45 1.85 3.06; H6 -3.59 2.84 2.58; H7 -3.17 2.04 4.11; H8 -4.42 1.34 3.04; C9 -0.23 0.68 4.67; H10 -0.34 1.77 4.58; H11 0.72 0.53 5.21; C12 -1.38 0.13 5.53; H13 -2.36 0.19 5.02; H14 -1.23 -0.92 5.82; H15 -1.48 0.71 6.47; C16 2.23 -2.83 2.67; H17 2.35 -2.61 3.74; H18 1.76 -3.82 2.55; H19 3.24 -2.94 2.23; C20 1.44 -1.80 1.87; N21 1.80 -0.33 2.14; C22 2.77 0.00 3.26; H23 2.40 -0.51 4.17; C24 2.76 1.51 3.52; H25 3.30 2.04 2.72; H26 1.75 1.94 3.56; H27 3.26 1.72 4.47; C28 4.23 -0.42 3.06; H29 4.69 0.14 2.24; H30 4.37 -1.49 2.85; H31 4.79 -0.18 3.98; N32 -0.10 -1.81 2.19; C33 -0.69 -2.93 3.00; H34 -0.52 -3.86 2.43; C35 -0.11 -3.10 4.42; H36 -0.91 -3.42 5.11; H37 0.69 -3.84 4.48; H38 0.29 -2.15 4.81; C39 -2.20 -2.73 3.12; H40 -2.45 -1.89 3.78; H41 -2.65 -3.64 3.56; H42 -2.68 -2.57 2.15; Al(s) -0.72 -1.62 0.28; Al(s) -2.64 0.68 0.30; Al(s) 2.07 -2.40 -0.11; Al(s) 1.97 0.56 0.33"}}, "notes": ["Whatever has over nine atoms other than H is in a wider cell than the rest. Each energy is taken against its own cell's clean slab.", "In RPBE the reactant lies above the free molecule at this structure, so that method's rates here mean little.", "No barrier was sought between the gas and its adsorbed state."], "run_times": ["a search for a fragment's poses with the learned potential PET-MAD (152 atoms): 1,522 s on 16 vCPUs (AMD EPYC).", "a search for a step's saddles with the learned potential PET-MAD (152 atoms): 2,105 s on 16 vCPUs (AMD EPYC).", "rev-vdW-DF2 search for a saddle and its ends in our DFT code, with the learned potential PET-MAD choosing the steps, 2 runs (152 atoms): 848 to 1,215 s each on 16 vCPUs (AMD EPYC).", "rev-vdW-DF2 relaxation of a slab in our DFT code (110 atoms): 31 s on 16 vCPUs (AMD EPYC).", "rev-vdW-DF2 single point on a slab in our DFT code, with a search for lower electronic states, 3 runs (110 to 152 atoms): 26 to 293 s each on 16 vCPUs (AMD EPYC).", "r²SCAN+rVV10 single point on a slab in our DFT code, with a search for lower electronic states, 2 runs (110 to 152 atoms): 165 to 235 s each on 16 vCPUs (AMD EPYC).", "optB88-vdW single point on a slab in our DFT code, with a search for lower electronic states, 2 runs (110 to 152 atoms): 61 to 154 s each on 16 vCPUs (AMD EPYC, Intel Xeon).", "RPBE single point on a slab in our DFT code, with a search for lower electronic states, 2 runs (110 to 152 atoms): 47 to 211 s each on 16 vCPUs (AMD EPYC, Intel Xeon).", "searches for saddles and their ends with a learned potential, and not DFT (152 atoms): 25 s on one shared H100.", "rev-vdW-DF2 force constants of an adsorbate by finite differences in our DFT code, 7 runs (152 atoms): 813 to 2,154 s each on 16 vCPUs (AMD EPYC, Intel Xeon)."]}